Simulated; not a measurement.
{"material": "amorphous SiO₂/largely crystalline HfO₂ with an oxide layer of Sr", "family": "dipole layers between amorphous silica and largely crystalline hafnia", "design": {"dopant": "Sr", "codopant": null, "share": 50}, "added_cations_1e14_per_cm2": {"Sr": 7.26}, "method": "Learned potentials made this structure. NEP89 quenched the two films, and PET-MAD relaxed them, and then, with every mass set to 25 u, melted the middle of the stack at 5000 K, held it at 3200 K for 4.5 ps, cooled it to 1400 K in 9 ps and then to 100 K, and relaxed it. r²SCAN at 500 eV (PAW, Γ point, dipole correction) then relaxed it for up to 12 steps, towards 0.12 eV/Å. Atoms tagged 0 stayed where the potentials put them, and those tagged 2 moved as one body. The undoped stacks' and crystalline oxides' values were calculated beforehand in the DFT code, with the same PAW files. A threshold shift is the vacuum step of a blank, which is the same stack with a layer of HfO₂, less this stack's.", "check_against_measurements": "This method missed its check: for six elements, differences between mean shifts were 0.32 V off, where 0.25 was allowed and predicting no change gives 0.44. That supports a large change's direction, and not its size. The other quantities are unchecked. Measured with Sr alone, in other stacks: the most negative of five caps of unknown dose (Kirsch et al., Applied Physics Letters, 2008), whose shifts were 0.25 to 0.6 V in size (Sivasubramani et al., VLSI Symposium 2007).", "limits": "There is no silicon channel, gate metal or fixed charge, and the layer was put at the interface by hand. The potentials have no explicit long-range electrostatics. PET-MAD's energies favour large dipoles more than r²SCAN's do, so it probably exaggerates differences between layers. The slab's free faces can set its gap. The melt's height is fixed by an assumed volume for each oxide, which the added thickness mostly repeats.", "note": "This is one small glass. Its step scatters from glass to glass by 0.6 to 1.2 V, depending on the layer, so only the mean of many is a prediction. A state's shares are as the DFT code divides it among the atoms, and another division would give other shares.", "zero_of_the_shifts": "The blank only adds HfO₂ to HfO₂, which should shift nothing, yet its vacuum step lies 0.26 ± 0.05 V from that of the stack with no layer, for an unknown cause. So the zero of these shifts is unsure by about that much, and those from the blank were mostly more negative than the measured ones.", "threshold_shift_of_all_cells_V": {"mean": -1.185, "standard_error": 0.085, "cells": 127, "mean_from_the_stack_with_no_layer": -0.909}, "r2SCAN": {"vacuum_step_hafnia_less_silica_eV": 1.858, "slab_gap_eV": 2.423, "highest_filled_state_shares": {"O": 0.96, "Si": 0.0, "Hf": 0.04, "Sr": 0.0}, "lowest_empty_state_shares": {"O": 0.72, "Si": 0.24, "Hf": 0.0, "Sr": 0.04}, "threshold_shift_V": -2.809, "largest_force_left_eV_per_angstrom": 0.119, "dopants": {"Sr": {"effective_coordination_number": 4.78, "oxygen_bond_angstrom": 2.47, "share_of_its_oxygens_on_Si": 0.5, "share_of_its_oxygens_on_Hf": 0.57}}, "Si_O_Si_bridges": 43, "oxygens_on_one_Si": 10, "O_O_bonds": 0}, "structure_from_the_learned_potentials": {"cell_angstrom": [10.5, 10.5, 29.0], "elements": "O O O O Si O O Si O O O Si O O Si O O Si O O O O O O O O O O Si O Si O Si O O Si O Si O O O O Si O Si O O Si O O Si Si Si O O Si O O O O O Si Si O Si Si O Si Si Si O O O O O O O O O O Hf Hf Hf Hf Hf O Hf O O Hf Hf O O O O O O O O Hf O O O Hf Hf O Hf O O Hf Hf O Hf O O Hf O O O O O O Hf O O Hf Hf Hf O O Hf Hf Hf O Hf O O O O O O O O O Sr O O O Sr O O Sr Sr Sr Sr Sr O O O Sr", "tags": "0100001010110000100011001011011001110111011010101010100011111110001101102121212122212111221212222211221212211112222121111221121121112222111112211111111111111111", "positions_angstrom": [[1.927, 1.31, 7.747], [8.335, 9.403, 12.21], [3.949, 4.829, 5.976], [0.362, 1.265, 5.626], [1.901, 1.433, 6.114], [4.692, 8.739, 5.492], [5.651, 4.348, 13.536], [2.369, 4.428, 6.106], [9.878, 0.882, 11.565], [0.579, 6.617, 7.55], [0.83, 6.422, 11.832], [5.763, 5.915, 13.221], [9.398, 4.539, 7.327], [5.057, 4.369, 8.177], [8.849, 8.543, 6.172], [2.846, 0.21, 5.6], [1.936, 7.491, 14.04], [0.757, 1.27, 8.864], [10.086, 7.746, 5.451], [2.122, 8.178, 5.971], [7.223, 9.141, 9.88], [9.007, 4.95, 11.514], [7.41, 8.107, 5.539], [7.438, 3.297, 8.552], [6.502, 4.796, 10.427], [5.612, 6.641, 6.786], [4.59, 7.928, 9.69], [2.829, 8.18, 11.559], [5.364, 5.053, 6.746], [0.635, 3.741, 12.032], [7.688, 0.077, 16.259], [6.166, 9.104, 7.61], [8.04, 3.655, 7.075], [1.413, 1.581, 12.942], [0.287, 5.201, 9.656], [8.456, 8.227, 9.332], [9.86, 1.13, 8.059], [9.82, 9.752, 11.535], [4.091, 1.468, 12.019], [0.806, 2.403, 10.033], [2.357, 2.89, 5.553], [7.139, 6.364, 12.387], [7.676, 5.72, 11.013], [6.804, 4.389, 6.265], [0.614, 2.036, 11.656], [1.598, 4.3, 7.562], [5.299, 2.522, 9.944], [5.981, 8.136, 6.302], [6.58, 0.721, 11.443], [1.528, 5.65, 5.351], [5.097, 1.194, 10.855], [9.491, 1.085, 6.472], [6.063, 3.731, 9.294], [8.904, 10.156, 6.02], [3.611, 9.394, 7.798], [0.962, 7.053, 6.033], [7.397, 1.313, 15.308], [9.741, 8.785, 10.156], [8.123, 6.716, 9.804], [1.09, 10.425, 9.665], [9.091, 9.73, 16.126], [6.926, 9.658, 11.434], [4.443, 7.844, 11.355], [8.875, 8.168, 7.746], [4.966, 9.235, 8.689], [0.256, 5.11, 8.065], [5.8, 6.762, 14.584], [0.102, 5.066, 11.271], [3.306, 9.262, 6.198], [1.536, 7.756, 12.558], [4.859, 0.012, 9.677], [8.444, 2.309, 6.252], [2.499, 6.663, 23.587], [4.313, 0.3, 18.116], [2.495, 1.414, 23.589], [9.457, 0.287, 19.923], [5.997, 9.103, 23.645], [0.502, 2.934, 17.505], [4.244, 1.453, 21.635], [0.747, 5.458, 17.968], [9.498, 5.292, 22.115], [4.247, 2.706, 23.219], [0.748, 7.955, 23.217], [9.482, 4.324, 18.001], [7.746, 7.956, 23.217], [9.598, 8.009, 19.779], [0.829, 6.788, 19.48], [9.502, 2.828, 19.59], [7.746, 1.456, 21.634], [0.747, 2.705, 23.218], [0.745, 1.753, 19.381], [2.498, 9.104, 23.649], [0.484, 9.007, 12.391], [0.749, 4.177, 21.829], [0.743, 1.454, 21.633], [2.497, 3.854, 23.647], [9.496, 6.66, 23.587], [7.744, 6.705, 21.632], [7.753, 0.459, 17.898], [2.515, 9.548, 18.162], [5.995, 6.662, 23.587], [9.497, 3.851, 23.64], [0.745, 0.277, 17.976], [2.499, 0.042, 22.12], [9.606, 9.445, 18.353], [5.997, 1.413, 23.589], [5.997, 5.292, 22.116], [5.963, 2.822, 19.787], [0.684, 8.204, 17.766], [7.768, 6.916, 19.571], [4.182, 1.759, 19.488], [7.747, 9.428, 21.829], [5.997, 0.042, 22.119], [9.498, 9.1, 23.64], [5.998, 3.854, 23.644], [7.749, 1.784, 19.495], [4.245, 6.703, 21.63], [6.35, 9.597, 16.28], [5.96, 7.982, 19.832], [9.174, 5.035, 16.012], [5.973, 5.49, 20.031], [4.247, 4.176, 21.83], [4.247, 7.954, 23.217], [4.312, 8.285, 17.938], [4.513, 2.967, 17.626], [7.747, 2.706, 23.218], [5.954, 9.436, 18.454], [5.951, 4.322, 18.373], [4.247, 9.426, 21.83], [2.517, 5.607, 20.05], [2.512, 3.714, 17.132], [4.161, 6.821, 19.497], [9.499, 0.042, 22.117], [0.751, 9.428, 21.831], [2.497, 5.291, 22.117], [7.746, 4.178, 21.828], [6.104, 0.284, 19.979], [7.476, 5.753, 17.93], [4.392, 5.593, 17.888], [9.409, 5.49, 19.85], [2.658, 2.348, 15.682], [9.497, 1.41, 23.59], [0.746, 6.703, 21.632], [2.462, 8.062, 19.592], [3.138, 3.302, 13.405], [2.716, 9.702, 16.165], [5.607, 8.822, 11.95], [2.477, 2.824, 19.207], [0.611, 6.454, 15.816], [7.644, 3.19, 17.831], [2.528, 5.095, 15.732], [7.654, 7.287, 15.979], [7.692, 3.554, 14.807], [0.923, 0.653, 15.387], [1.692, 8.339, 9.303], [4.56, 0.893, 15.823], [7.786, 8.403, 18.125], [4.583, 6.425, 12.132], [2.486, 0.357, 19.939], [3.791, 7.241, 15.77]]}, "structure_after_r2SCAN": {"cell_angstrom": [10.5, 10.5, 29.0], "elements": "O O O O Si O O Si O O O Si O O Si O O Si O O O O O O O O O O Si O Si O Si O O Si O Si O O O O Si O Si O O Si O O Si Si Si O O Si O O O O O Si Si O Si Si O Si Si Si O O O O O O O O O O Hf Hf Hf Hf Hf O Hf O O Hf Hf O O O O O O O O Hf O O O Hf Hf O Hf O O Hf Hf O Hf O O Hf O O O O O O Hf O O Hf Hf Hf O O Hf Hf Hf O Hf O O O O O O O O O Sr O O O Sr O O Sr Sr Sr Sr Sr O O O Sr", "tags": "0100001010110000100011001011011001110111011010101010100011111110001101102121212122212111221212222211221212211112222121111221121121112222111112211111111111111111", "positions_angstrom": [[1.927, 1.31, 7.747], [8.362, 9.4, 12.173], [3.949, 4.829, 5.976], [0.362, 1.265, 5.626], [1.901, 1.433, 6.114], [4.692, 8.739, 5.492], [5.701, 4.331, 13.262], [2.369, 4.428, 6.106], [9.846, 0.944, 11.501], [0.579, 6.617, 7.55], [0.787, 6.505, 11.722], [5.774, 5.899, 13.034], [9.398, 4.539, 7.327], [5.057, 4.369, 8.177], [8.849, 8.543, 6.172], [2.846, 0.21, 5.6], [2.039, 7.491, 13.863], [0.757, 1.27, 8.864], [10.086, 7.746, 5.451], [2.122, 8.178, 5.971], [7.204, 9.066, 9.872], [9.002, 4.954, 11.462], [7.41, 8.107, 5.539], [7.438, 3.297, 8.552], [6.508, 4.824, 10.366], [5.612, 6.641, 6.786], [4.621, 7.912, 9.631], [2.836, 8.228, 11.43], [5.364, 5.053, 6.746], [0.63, 3.776, 11.978], [7.81, -0.012, 15.79], [6.166, 9.104, 7.61], [8.04, 3.655, 7.075], [1.5, 1.576, 12.753], [0.304, 5.204, 9.635], [8.47, 8.218, 9.327], [9.86, 1.13, 8.059], [9.827, 9.812, 11.495], [4.228, 1.354, 12.102], [0.787, 2.454, 9.961], [2.357, 2.89, 5.553], [7.131, 6.474, 12.223], [7.698, 5.733, 10.929], [6.804, 4.389, 6.265], [0.602, 2.085, 11.582], [1.598, 4.3, 7.562], [5.288, 2.522, 9.963], [5.981, 8.136, 6.302], [6.667, 0.707, 11.327], [1.528, 5.65, 5.351], [5.152, 1.168, 10.863], [9.491, 1.085, 6.472], [6.056, 3.719, 9.296], [8.904, 10.156, 6.02], [3.611, 9.394, 7.798], [0.962, 7.053, 6.033], [7.594, 1.197, 14.788], [9.742, 8.837, 10.112], [8.207, 6.674, 9.702], [1.098, 10.45, 9.682], [9.206, 9.625, 15.683], [6.949, 9.639, 11.413], [4.446, 7.867, 11.29], [8.875, 8.168, 7.746], [4.966, 9.235, 8.689], [0.256, 5.11, 8.065], [5.807, 6.735, 14.379], [0.092, 5.105, 11.246], [3.306, 9.262, 6.198], [1.556, 7.817, 12.443], [4.865, 0.02, 9.65], [8.444, 2.309, 6.252], [2.592, 6.581, 23.106], [4.417, 0.223, 17.59], [2.588, 1.332, 23.109], [9.538, 0.198, 19.45], [6.089, 9.022, 23.165], [0.629, 2.774, 17.062], [4.337, 1.372, 21.155], [0.965, 5.274, 17.522], [9.59, 5.21, 21.635], [4.34, 2.625, 22.739], [0.841, 7.874, 22.736], [9.672, 4.162, 17.576], [7.838, 7.874, 22.736], [9.678, 7.912, 19.337], [0.92, 6.686, 19.01], [9.62, 2.723, 19.147], [7.839, 1.374, 21.154], [0.84, 2.624, 22.737], [0.867, 1.634, 18.956], [2.59, 9.022, 23.168], [0.514, 9.073, 12.315], [0.841, 4.096, 21.348], [0.836, 1.373, 21.153], [2.59, 3.773, 23.166], [9.588, 6.578, 23.107], [7.837, 6.624, 21.152], [7.837, 0.402, 17.412], [2.64, 9.484, 17.723], [6.088, 6.581, 23.107], [9.59, 3.77, 23.16], [0.85, 0.142, 17.562], [2.592, -0.04, 21.64], [9.708, 9.327, 17.915], [6.089, 1.332, 23.109], [6.09, 5.21, 21.636], [6.088, 2.763, 19.345], [0.738, 8.038, 17.299], [7.825, 6.835, 19.079], [4.327, 1.665, 19.004], [7.839, 9.347, 21.349], [6.09, -0.039, 21.639], [9.59, 9.018, 23.16], [6.09, 3.772, 23.163], [7.852, 1.704, 19.039], [4.338, 6.622, 21.15], [6.468, 9.518, 15.787], [6.058, 7.936, 19.371], [9.295, 4.91, 15.646], [6.052, 5.442, 19.56], [4.339, 4.095, 21.349], [4.339, 7.872, 22.737], [4.414, 8.204, 17.509], [4.65, 2.894, 17.199], [7.84, 2.625, 22.737], [6.052, 9.372, 17.979], [6.021, 4.262, 17.943], [4.34, 9.345, 21.35], [2.605, 5.538, 19.586], [2.663, 3.674, 16.79], [4.237, 6.752, 19.06], [9.591, -0.04, 21.637], [0.844, 9.346, 21.35], [2.59, 5.21, 21.636], [7.839, 4.097, 21.348], [6.182, 0.231, 19.482], [7.381, 5.754, 17.387], [4.34, 5.445, 17.472], [9.487, 5.4, 19.294], [2.804, 2.248, 15.385], [9.59, 1.328, 23.109], [0.839, 6.621, 21.152], [2.532, 7.983, 19.118], [3.177, 3.376, 13.315], [2.761, 9.61, 15.726], [5.581, 8.867, 11.912], [2.593, 2.728, 18.782], [0.672, 6.31, 15.433], [7.758, 3.148, 17.38], [2.614, 4.935, 15.222], [7.788, 7.268, 15.532], [7.564, 3.495, 14.8], [0.957, 0.685, 15.132], [1.663, 8.358, 9.279], [4.568, 0.61, 15.16], [7.883, 8.341, 17.671], [4.568, 6.421, 11.98], [2.614, 0.273, 19.46], [3.805, 7.082, 15.515]]}, "run_times": ["melt and quench of 2 cells with the learned potential PET-MAD, 64 runs (160 atoms): 2,060 to 5,392 s each on 4 vCPUs (AMD EPYC, Intel Xeon).", "r²SCAN relaxation, 127 runs (160 atoms): 83 to 706 s each on 16 vCPUs (AMD EPYC, Intel Xeon).", "HSE06 single point, 4 runs (160 atoms): 406 to 810 s each on 16 vCPUs (AMD EPYC, Intel Xeon)."]}